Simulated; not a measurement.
{"formula": "Nb2O5", "space_group": "C2/c", "property": "effective masses", "method": {"name": "r²SCAN without spin–orbit coupling or phonons, as the bare bands' conductivity masses, averaged over each edge's carriers at 300 K", "program": "The DFT code and BoltzTraP2 26.3.1"}, "notes": ["A carrier's mass is the harmonic mean over directions.", "The distance to the next band is the least at one k-point, among the states within 0.1 eV of the edge.", "Coordinates of k are in the reciprocal axes of the conventional cell.", "The remaining notes are on the crystal's structure and ground state.", "In a wide-gap oxide of Ti, V, Nb, Ta, Mo or W, the gap in r²SCAN is typically 0 to 15% below the measured edge of absorption, by our tests."], "caution": "Some of these results are doubtful; see the notes after them.", "values": {"electron_mass_mₑ": 1.4, "electron_masses_by_direction_mₑ": {"at 17° from a": 0.68, "at 17° from the normal to the ab plane": 2.9, "along b": 3.5}, "electron_density_of_states_mass_mₑ": 2.9, "effective_density_of_conduction_states_at_300_K_per_cm3": 1.2e+20, "conduction_bottom_at": "near k = (0.75, 0, −0.37)", "distance_to_the_next_conduction_band_eV": 0.08, "hole_mass_mₑ": 3.5, "hole_masses_by_direction_mₑ": {"along b": 1.9, "at 3° from c": 4.5, "at 3° from the normal to the bc plane": 8.0}, "hole_density_of_states_mass_mₑ": 4.6, "effective_density_of_valence_states_at_300_K_per_cm3": 2.5e+20, "valence_top_at": "Γ", "distance_to_the_next_valence_band_eV": 0.16}, "measured": ["Measured on Nb2O5 (phase not stated): electron mass 3 m_e (density-of-states).", "Measured on Nb2O5 (α): electron mass 4 m_e (oxygen-deficient, n-type, Seebeck effect)."], "structure": {"cell": {"a": 12.795, "b": 4.893, "c": 5.578, "beta": 104.56}, "sites": [["Nb", "8f", 0.1403, 0.2423, 0.251], ["O", "4e", 0, 0.1057, 0.25], ["O", "8f", 0.1099, 0.4453, 0.9733], ["O", "8f", 0.2055, 0.07, 0.628]], "relaxed_in": "r²SCAN", "starting_structure": "a measured one from the Crystallography Open Database"}, "ground_state": {"method": "r²SCAN", "program": "dft", "energy_above_hull_meV_per_atom": 0, "magnetic_order": "none"}, "notes_on_the_results": {"on_the_method": {"known_error": "We have no test on bands as narrow as its holes', whose masses depend strongly on the functional, and whose real carriers often hop as small polarons, while in our tests the electrons' masses of 12 semiconductors were 8% off HSE06's."}}, "run_times": {"this_property": ["r²SCAN single point with band energies, 5 runs (14 atoms, 60 k-points): from 8 s (bands at 104 k-points) to 16 s (bands at 297 k-points) on 16 vCPUs, summing to 63 s.", "r²SCAN single point with band energies (14 atoms, 60 k-points, bands at 2 k-points): 6 s on 4 vCPUs (Intel Xeon).", "BoltzTraP2, band interpolation and Boltzmann transport (14 atoms, 7 bands, 619 irreducible k-points): 10 s on 4 vCPUs (AMD EPYC).", "Together these used 18 vCPU-minutes."]}}